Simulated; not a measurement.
{"formula": "Ca6IrSb2", "space_group": "P-62m", "property": "orbital make-up of the electronic states", "method": {"name": "r²SCAN+rVV10, with Löwdin's projections of the states", "program": "our DFT code", "known_error": "In our tests on 61 crystals, our DFT code and VASP agreed within 0.05 eV on a centre and 1 point on a share nine times in ten, but another choice of orbitals often changes a share by 10 to 60% of itself, and typically moves a centre by 0.1 eV, or by 0.3 for an early metal's d and 0.7 for a metal's p."}, "notes": ["Our DFT code projects the states on free atoms' orbitals, made orthogonal by Löwdin's method, and our own script averages over energy, so counts and shares are approximate.", "A shell's centre is the mean energy of the middle 80% of its filled states, over all its element's atoms, and its marks are the means around their 10% and 90% points. Its count includes its share of the bonds, so a formally empty shell has one too.", "Energies are from the Fermi level, and states are counted down to −12 eV, or −17 for Sb 5s and Sb 5p. A shell may have gaps between its marks, so its centre is a mean and needn't be a level. Weight in a distant band can pull a mark far out, and the centre too.", "Densities of states are of both spins, and are converged to about 5%, except beside narrow peaks and in dips. Those at the Fermi level are averaged over about 0.1 eV, so beside a steep edge they take in its tail.", "The empty d shell of Ca is projected on for the shares, and not for the counts.", "The d shell of Ca is wide enough to take in part of the neighbours' states, so its weight at the Fermi level can be too high.", "These states are calculated without spin–orbit coupling, which would split Ir 5d and Sb 5p.", "The remaining notes are on the crystal's structure and ground state.", "r²SCAN+rVV10 can give a metal moments that are too large, or that the real one lacks, and can choose the wrong order."], "caution": "Some of these results are doubtful; see the notes after them.", "structure": {"cell": {"a": 8.153, "c": 4.5}, "sites": [["Ca", "3f", 0.3981, 0, 0], ["Ca", "3g", 0.7601, 0, 0.5], ["Ir", "1a", 0, 0, 0], ["Sb", "2d", "1/3", "2/3", 0.5]], "relaxed_in": "r²SCAN+rVV10", "starting_structure": "a calculated one from the Alexandria database"}, "values": {"filled_shells": {"Ir 5d": {"electrons_per_atom": 8.8, "centre_eV": -1.99, "lower_mark_eV": -2.4, "upper_mark_eV": -1.8}, "Sb 5s": {"electrons_per_atom": 1.8, "centre_eV": -9.52, "lower_mark_eV": -9.8, "upper_mark_eV": -7.8}, "Sb 5p": {"electrons_per_atom": 4.9, "centre_eV": -2.65, "lower_mark_eV": -3.7, "upper_mark_eV": -1.5}}, "states_at_the_fermi_level_per_eV_per_atom": 0.42, "mean_states_per_eV_per_atom_in_ranges_from_the_fermi_level": {"−1.5 to 0 eV": 0.25, "−0.3 to 0 eV": 0.19, "0 to 0.3 eV": 0.74, "0 to 1.5 eV": 0.78}, "shares_at_the_fermi_level_percent": {"Ca 3d": 49, "Sb 5p": 5, "Ir 5d": 3, "Sb 5s": 1, "the rest": 42}, "states_at_the_fermi_level_per_eV_per_atom_of_its_element": {"Ca 3d": 0.31, "Ir 5d": 0.11, "Sb 5s": 0.012, "Sb 5p": 0.1}}, "ground_state": {"method": "r²SCAN+rVV10", "program": "our DFT code", "energy_above_hull_meV_per_atom": 31, "magnetic_order": "antiferromagnetic"}, "notes_on_the_results": {"notes": ["Within 1.5 eV of the Fermi level the density of states, per eV and atom and averaged over about 0.1 eV, is highest (1.49) at +1.35 eV. Unaveraged, it is under 0.002, as in a gap or a very light band, from about −1.24 to −1.04 eV.", "The rest of the states lies in shells that aren't named, such as most elements' outer s, or in no orbital, as between the atoms. At the Fermi level it is so large that the named shells are a poor description. Most metals' empty p shells aren't projected on, so their neighbours' counts and shares take in part of that weight.", "The remaining notes are on the crystal's structure and ground state.", "Spin–orbit coupling takes the ground state's density of states at the Fermi level from 0.42 to 0.32 per eV per atom."]}, "run_times": {"this_property": ["Our DFT code, r²SCAN+rVV10 single point with density of states, 4 runs (18 atoms, 100 k-points, 800-point k-mesh for the density of states, spin-polarised): 3.0 to 4.4 min each on 16 vCPUs, summing to 14 min.", "Of these, the runs added for the analysis of the shells (methods run: r²SCAN+rVV10) used 1.9 vCPU-hours.", "Of these, the runs added for the analysis of the Fermi level (methods run: r²SCAN+rVV10) used 2.0 vCPU-hours.", "A calculation may also rest on runs that weren't added for it."]}}